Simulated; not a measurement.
{"formula": "Ta3Au", "space_group": "P4/mmm", "property": "orbital make-up of the electronic states", "method": {"name": "r²SCAN, with Löwdin's projections of the states", "program": "our DFT code", "known_error": "In our tests on 61 crystals, our DFT code and VASP agreed within 0.05 eV on a centre and 1 point on a share nine times in ten, but another choice of orbitals often changes a share by 10 to 60% of itself, and typically moves a centre by 0.1 eV, or by 0.3 for an early metal's d and 0.7 for a metal's p."}, "notes": ["Our DFT code projects the states on free atoms' orbitals, made orthogonal by Löwdin's method, and our own script averages over energy, so counts and shares are approximate.", "A shell's centre is the mean energy of the middle 80% of its filled states, over all its element's atoms, and its marks are the means around their 10% and 90% points. Its count includes its share of the bonds, so a formally empty shell has one too.", "Energies are from the Fermi level, and states are counted down to −12 eV, or −17 for Ta 5d. A shell may have gaps between its marks, so its centre is a mean and needn't be a level. Weight in a distant band can pull a mark far out, and the centre too.", "Densities of states are of both spins, and are converged to about 5%, except beside narrow peaks and in dips. Those at the Fermi level are averaged over about 0.1 eV, so beside a steep edge they take in its tail.", "The rest of the states lies in shells that aren't named, such as most elements' outer s, or in no orbital, as between the atoms. Most metals' empty p shells aren't projected on, so their neighbours' counts and shares take in part of that weight.", "These states are calculated without spin–orbit coupling, which would split Au 5d and Ta 5d."], "caution": "The crystal's structure or ground state is in some doubt; see the notes after the results.", "structure": {"cell": {"a": 3.373, "c": 6.239}, "sites": [["Ta", "1a", 0, 0, 0], ["Ta", "2h", 0.5, 0.5, 0.2422], ["Au", "1b", 0, 0, 0.5]], "relaxed_in": "r²SCAN", "starting_structure": "a calculated one from the Alexandria database"}, "values": {"filled_shells": {"Ta 5d": {"electrons_per_atom": 4.1, "centre_eV": -2.12, "lower_mark_eV": -5.3, "upper_mark_eV": -0.5}, "Au 5d": {"electrons_per_atom": 9.4, "centre_eV": -5.54, "lower_mark_eV": -6.4, "upper_mark_eV": -3.4}}, "states_at_the_fermi_level_per_eV_per_atom": 0.83, "mean_states_per_eV_per_atom_in_ranges_from_the_fermi_level": {"−1.5 to 0 eV": 0.99, "−0.3 to 0 eV": 0.84, "0 to 0.3 eV": 0.93, "0 to 1.5 eV": 0.65}, "shares_at_the_fermi_level_percent": {"Ta 5d": 75, "Au 5d": 6, "the rest": 19}, "states_at_the_fermi_level_per_eV_per_atom_of_its_element": {"Ta 5d": 0.83, "Au 5d": 0.19}}, "ground_state": {"method": "r²SCAN", "program": "our DFT code", "energy_above_hull_meV_per_atom": 71, "magnetic_order": "none"}, "notes_on_the_results": {"notes": ["Within 1.5 eV of the Fermi level the density of states, per eV and atom and averaged over about 0.1 eV, is highest (1.33) at −1.10 eV. It stays above half of that from −2.88 to +0.47 eV, which reaches beyond those 1.5 eV. Within 1.5 eV of the Fermi level it is lowest (0.38) at +0.80 eV.", "The remaining notes are on the crystal's structure and ground state.", "Another structure of this formula, one built by analogy with a form of Nb₃Au, in space group Cmmm, lies 22 meV per atom below the crystal.", "Another structure of this formula, a measured one (COD 1510309) in space group Pm-3n, lies 17 meV per atom below the crystal."]}, "run_times": {"this_property": ["Our DFT code, r²SCAN single point with density of states (4 atoms, 726 k-points, 3,971-point k-mesh for the density of states): 24 s on 4 vCPUs (Intel Xeon)."]}}